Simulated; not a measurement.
{"series": "On HfF₄(100) with one added HfF₄ unit, SiL₄ hands one L to one Hf atom, and leaves with one of the surface's halogen atoms", "what_changes": "the ligand L", "about": "These values are gathered from the members' own records, and the series may have further members that aren't given here. A pair of members is compared in the methods that have both. The methods disagree on it if two put it in opposite orders, each by more than any stated margin, and it's otherwise too close to tell if one is within that margin. Signs are counted likewise. A percentage is null where the mean size is within the margin. Agreement between methods doesn't show that they're right.", "quantities": [{"quantity": "the saddle's energy from the gas, in eV", "methods_and_checks": ["A model of a step in thermal atomic layer etching. Materials and reagents are varied systematically, so this pair needn't be a known or workable etch. A star marks what is bound to the surface. Each gas is the one written molecule, though some would condense or form dimers, as those of Al and Ga do strongly. Plane-wave PAW DFT on slabs in the DFT code, with no zero-point terms. A learned potential proposed the structures, r²SCAN+rVV10 converged them, and any other method is a single point on those. This sort missed our check against the temperatures at which chlorosilanes begin to exchange Cl for F on fluoride powders, which tests only an order. Over 14 cases, the path's highest point over the free reagent in r²SCAN+rVV10 put 16 of 22 like pairs (73%) in the measured order, where the mark was 75% and chance gives 50%. No other reagent or sort of surface was tested. Si(CH₃)₄, which doesn't react, lay above SiCl₄ on 5 of the 5 fluorides that have both values, where the mark was 5 of 6. No single step's measured barrier was found. RPBE has no dispersion term, so can put a state that dispersion binds, as it does a large adsorbed molecule, far too high. The methods' agreement is therefore also counted without it. A search with twice the effort and another seed led DFT to a highest saddle or a product over 0.1 eV lower in 8 of 28 repeated cases (by up to 1.19 eV), and to another sort of outcome in 3. On bare oxides alone, it found a lower one in 4 of 7. "], "members": [{"member": "CH₃", "note": "F* + Si(CH₃)₄ → CH₃* + SiF(CH₃)₃. Si goes to a terminal F of the same Hf atom. Its starting surface lies 0.1 eV above its lowest form. Its own record lists a doubt.", "r²SCAN+rVV10": 1.01, "HSE06-D3(BJ)": 1.09, "rev-vdW-DF2": 1.15, "RPBE": 1.94, "ωB97M-V": 1.0}, {"member": "Cl", "note": "F* + SiCl₄ → Cl* + SiFCl₃. Si goes to a terminal F of the same Hf atom. Its starting surface lies 0.1 eV above its lowest form. Its own record lists a doubt.", "r²SCAN+rVV10": 0.06, "HSE06-D3(BJ)": 0.12, "rev-vdW-DF2": 0.24, "RPBE": 1.11, "ωB97M-V": 0.08}], "agreement": {"margin": 0.03, "all methods but RPBE": {"on_each_member's_sign": {"agree": 2, "disagree": 0}, "on_each_pair's_order": {"agree": 1, "disagree": 0}}, "all methods": {"on_each_member's_sign": {"agree": 2, "disagree": 0}, "on_each_pair's_order": {"agree": 1, "disagree": 0}}, "HSE06-D3(BJ) against r²SCAN+rVV10": {"on_each_member's_sign": {"agree": 2, "disagree": 0}, "on_each_pair's_order": {"agree": 1, "disagree": 0}, "mean_difference": 0.07, "mean_absolute_difference_as_percent_of_the_mean_size": 13.1, "mean_absolute_difference_in_changes_between_members_as_percent_of_their_mean_size": 2.1}, "rev-vdW-DF2 against r²SCAN+rVV10": {"on_each_member's_sign": {"agree": 2, "disagree": 0}, "on_each_pair's_order": {"agree": 1, "disagree": 0}, "mean_difference": 0.16, "mean_absolute_difference_as_percent_of_the_mean_size": 29.9, "mean_absolute_difference_in_changes_between_members_as_percent_of_their_mean_size": 4.2}, "ωB97M-V against r²SCAN+rVV10": {"on_each_member's_sign": {"agree": 2, "disagree": 0}, "on_each_pair's_order": {"agree": 1, "disagree": 0}, "mean_difference": 0.005, "mean_absolute_difference_as_percent_of_the_mean_size": 2.8, "mean_absolute_difference_in_changes_between_members_as_percent_of_their_mean_size": 3.2}, "RPBE against r²SCAN+rVV10": {"on_each_member's_sign": {"agree": 2, "disagree": 0}, "on_each_pair's_order": {"agree": 1, "disagree": 0}, "mean_difference": 0.99, "mean_absolute_difference_as_percent_of_the_mean_size": 185.0, "mean_absolute_difference_in_changes_between_members_as_percent_of_their_mean_size": 12.6}}}, {"quantity": "the adsorption energy, in eV", "methods_and_checks": ["A model of a step in thermal atomic layer etching. Materials and reagents are varied systematically, so this pair needn't be a known or workable etch. A star marks what is bound to the surface. Each gas is the one written molecule, though some would condense or form dimers, as those of Al and Ga do strongly. Plane-wave PAW DFT on slabs in the DFT code, with no zero-point terms. A learned potential proposed the structures, r²SCAN+rVV10 converged them, and any other method is a single point on those. This sort missed our check against the temperatures at which chlorosilanes begin to exchange Cl for F on fluoride powders, which tests only an order. Over 14 cases, the path's highest point over the free reagent in r²SCAN+rVV10 put 16 of 22 like pairs (73%) in the measured order, where the mark was 75% and chance gives 50%. No other reagent or sort of surface was tested. Si(CH₃)₄, which doesn't react, lay above SiCl₄ on 5 of the 5 fluorides that have both values, where the mark was 5 of 6. No single step's measured barrier was found. RPBE has no dispersion term, so can put a state that dispersion binds, as it does a large adsorbed molecule, far too high. The methods' agreement is therefore also counted without it. A search with twice the effort and another seed led DFT to a highest saddle or a product over 0.1 eV lower in 8 of 28 repeated cases (by up to 1.19 eV), and to another sort of outcome in 3. On bare oxides alone, it found a lower one in 4 of 7. "], "members": [{"member": "CH₃", "note": "F* + Si(CH₃)₄ → CH₃* + SiF(CH₃)₃. Its starting surface lies 0.1 eV above its lowest form. Its own record lists a doubt.", "r²SCAN+rVV10": -0.62, "HSE06-D3(BJ)": -0.59, "rev-vdW-DF2": -0.38, "RPBE": 0.56, "ωB97M-V": -0.6}, {"member": "Cl", "note": "F* + SiCl₄ → Cl* + SiFCl₃. Its starting surface lies 0.1 eV above its lowest form. Its own record lists a doubt.", "r²SCAN+rVV10": -0.61, "HSE06-D3(BJ)": -0.56, "rev-vdW-DF2": -0.38, "RPBE": 0.74, "ωB97M-V": -0.65}], "agreement": {"margin": 0.03, "all methods but RPBE": {"on_each_member's_sign": {"agree": 2, "disagree": 0}, "on_each_pair's_order": {"agree": 0, "disagree": 0, "too_close_to_tell": 1}}, "all methods": {"on_each_member's_sign": {"agree": 0, "disagree": 2}, "on_each_pair's_order": {"agree": 0, "disagree": 1}}, "HSE06-D3(BJ) against r²SCAN+rVV10": {"on_each_member's_sign": {"agree": 2, "disagree": 0}, "on_each_pair's_order": {"agree": 0, "disagree": 0, "too_close_to_tell": 1}, "mean_difference": 0.04, "mean_absolute_difference_as_percent_of_the_mean_size": 6.5, "mean_absolute_difference_in_changes_between_members_as_percent_of_their_mean_size": null}, "rev-vdW-DF2 against r²SCAN+rVV10": {"on_each_member's_sign": {"agree": 2, "disagree": 0}, "on_each_pair's_order": {"agree": 0, "disagree": 0, "too_close_to_tell": 1}, "mean_difference": 0.235, "mean_absolute_difference_as_percent_of_the_mean_size": 38.2, "mean_absolute_difference_in_changes_between_members_as_percent_of_their_mean_size": null}, "ωB97M-V against r²SCAN+rVV10": {"on_each_member's_sign": {"agree": 2, "disagree": 0}, "on_each_pair's_order": {"agree": 0, "disagree": 0, "too_close_to_tell": 1}, "mean_difference": -0.01, "mean_absolute_difference_as_percent_of_the_mean_size": 4.9, "mean_absolute_difference_in_changes_between_members_as_percent_of_their_mean_size": null}, "RPBE against r²SCAN+rVV10": {"on_each_member's_sign": {"agree": 0, "disagree": 2}, "on_each_pair's_order": {"agree": 0, "disagree": 0, "too_close_to_tell": 1}, "mean_difference": 1.27, "mean_absolute_difference_as_percent_of_the_mean_size": 205.7, "mean_absolute_difference_in_changes_between_members_as_percent_of_their_mean_size": null}}}, {"quantity": "the reaction energy, in eV", "methods_and_checks": ["A model of a step in thermal atomic layer etching. Materials and reagents are varied systematically, so this pair needn't be a known or workable etch. A star marks what is bound to the surface. Each gas is the one written molecule, though some would condense or form dimers, as those of Al and Ga do strongly. Plane-wave PAW DFT on slabs in the DFT code, with no zero-point terms. A learned potential proposed the structures, r²SCAN+rVV10 converged them, and any other method is a single point on those. This sort missed our check against the temperatures at which chlorosilanes begin to exchange Cl for F on fluoride powders, which tests only an order. Over 14 cases, the path's highest point over the free reagent in r²SCAN+rVV10 put 16 of 22 like pairs (73%) in the measured order, where the mark was 75% and chance gives 50%. No other reagent or sort of surface was tested. Si(CH₃)₄, which doesn't react, lay above SiCl₄ on 5 of the 5 fluorides that have both values, where the mark was 5 of 6. No single step's measured barrier was found. RPBE has no dispersion term, so can put a state that dispersion binds, as it does a large adsorbed molecule, far too high. The methods' agreement is therefore also counted without it. A search with twice the effort and another seed led DFT to a highest saddle or a product over 0.1 eV lower in 8 of 28 repeated cases (by up to 1.19 eV), and to another sort of outcome in 3. On bare oxides alone, it found a lower one in 4 of 7. "], "members": [{"member": "CH₃", "note": "F* + Si(CH₃)₄ → CH₃* + SiF(CH₃)₃. The surfaces before and after are each in the lowest form that was found with the ligand on that atom, and not the path's own. Any moves count from a rebuilt surface, 0.09 eV below the prepared one in r²SCAN+rVV10, in which the Hf atom has 6 F as neighbours. r²SCAN+rVV10 chose those forms, and in rev-vdW-DF2, RPBE and HSE06-D3(BJ) the path's own starting surface is lower. Its own record lists a doubt.", "r²SCAN+rVV10": 0.77, "rev-vdW-DF2": 0.61, "RPBE": 0.12, "HSE06-D3(BJ)": 0.58, "ωB97M-V": 0.76}, {"member": "Cl", "note": "F* + SiCl₄ → Cl* + SiFCl₃. The surfaces before and after are each in the lowest form that was found with the ligand on that atom, and not the path's own. Any moves count from a rebuilt surface, 0.09 eV below the prepared one in r²SCAN+rVV10, in which the Hf atom has 6 F as neighbours. r²SCAN+rVV10 chose those forms, and in rev-vdW-DF2, RPBE and HSE06-D3(BJ) the path's own starting surface is lower, and in RPBE the path's own product is lower. Its own record lists a doubt.", "r²SCAN+rVV10": -0.32, "rev-vdW-DF2": -0.23, "RPBE": -0.17, "HSE06-D3(BJ)": -0.29, "ωB97M-V": -0.3}], "agreement": {"margin": 0.03, "all methods but RPBE": {"on_each_member's_sign": {"agree": 2, "disagree": 0}, "on_each_pair's_order": {"agree": 1, "disagree": 0}}, "all methods": {"on_each_member's_sign": {"agree": 2, "disagree": 0}, "on_each_pair's_order": {"agree": 1, "disagree": 0}}, "rev-vdW-DF2 against r²SCAN+rVV10": {"on_each_member's_sign": {"agree": 2, "disagree": 0}, "on_each_pair's_order": {"agree": 1, "disagree": 0}, "mean_difference": -0.035, "mean_absolute_difference_as_percent_of_the_mean_size": 22.9, "mean_absolute_difference_in_changes_between_members_as_percent_of_their_mean_size": 22.9}, "HSE06-D3(BJ) against r²SCAN+rVV10": {"on_each_member's_sign": {"agree": 2, "disagree": 0}, "on_each_pair's_order": {"agree": 1, "disagree": 0}, "mean_difference": -0.08, "mean_absolute_difference_as_percent_of_the_mean_size": 20.2, "mean_absolute_difference_in_changes_between_members_as_percent_of_their_mean_size": 20.2}, "ωB97M-V against r²SCAN+rVV10": {"on_each_member's_sign": {"agree": 2, "disagree": 0}, "on_each_pair's_order": {"agree": 1, "disagree": 0}, "mean_difference": 0.005, "mean_absolute_difference_as_percent_of_the_mean_size": 2.8, "mean_absolute_difference_in_changes_between_members_as_percent_of_their_mean_size": 2.8}, "RPBE against r²SCAN+rVV10": {"on_each_member's_sign": {"agree": 2, "disagree": 0}, "on_each_pair's_order": {"agree": 1, "disagree": 0}, "mean_difference": -0.25, "mean_absolute_difference_as_percent_of_the_mean_size": 73.4, "mean_absolute_difference_in_changes_between_members_as_percent_of_their_mean_size": 73.4}}}]}